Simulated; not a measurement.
{"formula": "Hf2Pt3Zn", "space_group": "P4mm", "property": "orbital make-up of the electronic states", "method": {"name": "r²SCAN, with Löwdin's projections of the states", "program": "our DFT code", "known_error": "In our tests on 61 crystals, our DFT code and VASP agreed within 0.05 eV on a centre and 1 point on a share nine times in ten, but another choice of orbitals often changes a share by 10 to 60% of itself, and typically moves a centre by 0.1 eV, or by 0.3 for an early metal's d and 0.7 for a metal's p."}, "notes": ["Our DFT code projects the states on free atoms' orbitals, made orthogonal by Löwdin's method, and our own script averages over energy, so counts and shares are approximate.", "A shell's centre is the mean energy of the middle 80% of its filled states, over all its element's atoms, and its marks are the means around their 10% and 90% points. Its count includes its share of the bonds, so a formally empty shell has one too.", "In our tests against measurement (in arXiv:1505.05245 and arXiv:2007.11150), r²SCAN put the d states of Zn and Cd 1.6 to 3.2 eV too high.", "Energies are from the Fermi level, and states are counted down to −12 eV, or −17 for Hf 5d and Zn 3d. A shell may have gaps between its marks, so its centre is a mean and needn't be a level. Weight in a distant band can pull a mark far out, and the centre too.", "Densities of states are of both spins, and are converged to about 5%, except beside narrow peaks and in dips. Those at the Fermi level are averaged over about 0.1 eV, so beside a steep edge they take in its tail.", "The rest of the states lies in shells that aren't named, such as most elements' outer s, or in no orbital, as between the atoms. Most metals' empty p shells aren't projected on, so their neighbours' counts and shares take in part of that weight.", "These states are calculated without spin–orbit coupling, which would split Hf 5d and Pt 5d."], "structure": {"cell": {"a": 3.471, "c": 8.49}, "sites": [["Hf", "1a", 0, 0, 0], ["Hf", "1b", 0.5, 0.5, 0.481], ["Pt", "1a", 0, 0, 0.3328], ["Pt", "1a", 0, 0, 0.6718], ["Pt", "1b", 0.5, 0.5, 0.1337], ["Zn", "1b", 0.5, 0.5, 0.8114]], "relaxed_in": "r²SCAN", "starting_structure": "a calculated one from the Open Quantum Materials Database"}, "values": {"filled_shells": {"Hf 5d": {"electrons_per_atom": 3.1, "centre_eV": -3.32, "lower_mark_eV": -6.1, "upper_mark_eV": -0.7}, "Pt 5d": {"electrons_per_atom": 9.0, "centre_eV": -3.73, "lower_mark_eV": -5.5, "upper_mark_eV": -2.0}, "Zn 3d": {"electrons_per_atom": 9.9, "centre_eV": -7.74, "lower_mark_eV": -7.9, "upper_mark_eV": -7.2}}, "states_at_the_fermi_level_per_eV_per_atom": 0.3, "mean_states_per_eV_per_atom_in_ranges_from_the_fermi_level": {"−1.5 to 0 eV": 0.43, "−0.3 to 0 eV": 0.31, "0 to 0.3 eV": 0.31, "0 to 1.5 eV": 0.33}, "shares_at_the_fermi_level_percent": {"Hf 5d": 46, "Pt 5d": 20, "the rest": 34}, "states_at_the_fermi_level_per_eV_per_atom_of_its_element": {"Hf 5d": 0.41, "Pt 5d": 0.12, "Zn 3d": 0.003}}, "ground_state": {"method": "r²SCAN", "program": "our DFT code", "energy_above_hull_meV_per_atom": 21, "magnetic_order": "none"}, "notes_on_the_results": {"notes": ["Within 1.5 eV of the Fermi level the density of states, per eV and atom and averaged over about 0.1 eV, is highest (1.03) at the upper end of that range. Within 1.5 eV of the Fermi level it is lowest (0.23) at +0.65 eV."]}, "run_times": {"this_property": ["Our DFT code, r²SCAN single point with density of states (6 atoms, 500 k-points, 2,888-point k-mesh for the density of states): 79 s on 4 vCPUs (AMD EPYC)."]}}